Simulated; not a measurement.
{"formula": "Y4PdAl3", "space_group": "P4/mmm", "property": "orbital make-up of the electronic states", "method": {"name": "r²SCAN, with Löwdin's projections of the states", "program": "our DFT code", "known_error": "In our tests on 61 crystals, our DFT code and VASP agreed within 0.05 eV on a centre and 1 point on a share nine times in ten, but another choice of orbitals often changes a share by 10 to 60% of itself, and typically moves a centre by 0.1 eV, or by 0.3 for an early metal's d and 0.7 for a metal's p."}, "notes": ["Our DFT code projects the states on free atoms' orbitals, made orthogonal by Löwdin's method, and our own script averages over energy, so counts and shares are approximate.", "A shell's centre is the mean energy of the middle 80% of its filled states, over all its element's atoms, and its marks are the means around their 10% and 90% points. Its count includes its share of the bonds, so a formally empty shell has one too.", "Energies are from the Fermi level, and states are counted down to −12 eV, or −17 for Y 4d and Al 3p. A shell may have gaps between its marks, so its centre is a mean and needn't be a level. Weight in a distant band can pull a mark far out, and the centre too.", "Densities of states are of both spins, and are converged to about 5%, except beside narrow peaks and in dips. Those at the Fermi level are averaged over about 0.1 eV, so beside a steep edge they take in its tail.", "The rest of the states lies in shells that aren't named, such as most elements' outer s, or in no orbital, as between the atoms. Most metals' empty p shells aren't projected on, so their neighbours' counts and shares take in part of that weight.", "The d shell of Y is wide enough to take in part of the neighbours' states, so its weight in the filled states and at the Fermi level can be too high."], "values": {"filled_shells": {"Y 4d": {"electrons_per_atom": 2.1, "centre_eV": -2.21, "lower_mark_eV": -5.0, "upper_mark_eV": -0.5}, "Pd 4d": {"electrons_per_atom": 9.3, "centre_eV": -3.41, "lower_mark_eV": -4.0, "upper_mark_eV": -2.5}, "Al 3p": {"electrons_per_atom": 2.2, "centre_eV": -2.25, "lower_mark_eV": -4.9, "upper_mark_eV": -0.8}}, "states_at_the_fermi_level_per_eV_per_atom": 0.34, "mean_states_per_eV_per_atom_in_ranges_from_the_fermi_level": {"−1.5 to 0 eV": 0.5, "−0.3 to 0 eV": 0.35, "0 to 0.3 eV": 0.39, "0 to 1.5 eV": 0.9}, "shares_at_the_fermi_level_percent": {"Y 4d": 57, "Al 3p": 22, "Pd 4d": 5, "the rest": 16}, "states_at_the_fermi_level_per_eV_per_atom_of_its_element": {"Y 4d": 0.39, "Pd 4d": 0.15, "Al 3p": 0.2}}, "structure": {"cell": {"a": 3.578, "c": 14.332}, "sites": [["Y", "2g", 0, 0, 0.1176], ["Y", "2g", 0, 0, 0.3726], ["Pd", "1c", 0.5, 0.5, 0], ["Al", "1d", 0.5, 0.5, 0.5], ["Al", "2h", 0.5, 0.5, 0.2461]], "relaxed_in": "r²SCAN", "starting_structure": "a calculated one from the Alexandria database"}, "ground_state": {"method": "r²SCAN", "program": "our DFT code", "energy_above_hull_meV_per_atom": 42, "magnetic_order": "none"}, "notes_on_the_results": {"notes": ["Within 1.5 eV of the Fermi level the density of states, per eV and atom and averaged over about 0.1 eV, is highest (1.32) at +1.05 eV. Within 1.5 eV of the Fermi level it is lowest (0.32) at −0.05 eV."]}, "run_times": {"this_property": ["Our DFT code, r²SCAN single point with density of states (8 atoms, 300 k-points, 1,620-point k-mesh for the density of states): 7 s on 16 vCPUs (AMD EPYC)."]}}